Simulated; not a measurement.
{"formula": "CaMn2AsO4", "space_group": "C2", "property": "orbital make-up of the electronic states", "method": {"name": "r²SCAN+U (U = 1.7 eV on Mn), with Löwdin's projections of the states", "program": "our DFT code", "known_error": "In our tests on eleven compounds of Cr to Ni, VASP's U, which acts on other orbitals than our DFT code's, gave the d states 1 to 9 points more of the valence edge, in one made the lowest empty state another band's, and moved the d states' centre up by up to 0.4 eV and the anion's p down by up to 0.6 in the five where those were compared, while another choice of orbitals often changes a share by 10 to 60% of itself."}, "notes": ["Our DFT code projects the states on free atoms' orbitals, made orthogonal by Löwdin's method, and our own script averages over energy, so counts and shares are approximate.", "A shell's centre is the mean energy of the middle 80% of its filled states, over all its element's atoms, and its marks are the means around their 10% and 90% points. Its count includes its share of the bonds, so a formally empty shell has one too.", "What a shell has below the lowest energy that is counted, as in the 2s bands of N, O and F, is left out, so its count can be short.", "Energies are from the valence-band top, and states are counted down to −12 eV, or −17 for As 4s. A shell may have gaps between its marks, so its centre is a mean and needn't be a level. Weight in a distant band can pull a mark far out, and the centre too.", "The U lowers the filled states of the shell that it acts on and raises the empty ones, so these figures depend on its size.", "The shares of the highest filled and the lowest empty state are means over any states that are degenerate with them. Those within 0.3 eV can differ, since a flatter band nearby can outweigh that state.", "The rest of the states lies in shells that aren't named, such as most elements' outer s, or in no orbital, as between the atoms. At the lowest empty state it is so large that the named shells are a poor description. Most metals' empty p shells aren't projected on, so their neighbours' counts and shares take in part of that weight.", "The empty d shell of Ca is projected on for the shares, and not for the counts.", "The d shell of Ca is wide enough to take in part of the neighbours' states, so its weight in the filled states can be too high.", "The remaining notes are on the crystal's structure and ground state.", "In our tests on oxides, the gap in r²SCAN with a U missed measured ones by 0.5 eV on average, and was about as often too wide as too narrow.", "r²SCAN+U can choose the wrong magnetic order, or give one to a crystal that really has none."], "structure": {"cell": {"a": 8.593, "b": 9.77, "c": 6.273, "beta": 124.76}, "sites": [["Ca", "4c", 0.2481, 0, 0.2799], ["Mn", "4c", 0.015, 0.7102, 0.2649], ["Mn", "4c", 0.1924, 0.4115, 0.1615], ["As", "4c", 0.0659, 0.2069, 0.7438], ["O", "4c", 0.0206, 0.4953, 0.2598], ["O", "4c", 0.0864, 0.0256, 0.8149], ["O", "4c", 0.196, 0.7312, 0.6669], ["O", "4c", 0.1983, 0.7614, 0.1526]], "relaxed_in": "r²SCAN+U (U = 1.7 eV on Mn)", "starting_structure": "a calculated one from the Alexandria database"}, "values": {"filled_shells": {"Mn 3d": {"electrons_per_atom": 5.2, "centre_eV": -3.58, "lower_mark_eV": -5.6, "upper_mark_eV": -1.5}, "As 4s": {"electrons_per_atom": 1.5, "centre_eV": -9.46, "lower_mark_eV": -12.0, "upper_mark_eV": -2.5}, "As 4p": {"electrons_per_atom": 2.3, "centre_eV": -4.82, "lower_mark_eV": -7.5, "upper_mark_eV": -0.7}, "O 2p": {"electrons_per_atom": 5.2, "centre_eV": -4.44, "lower_mark_eV": -6.7, "upper_mark_eV": -2.0}}, "shares_within_0.3_eV_of_the_valence_band_top_percent": {"O 2p": 39, "Mn 3d": 28, "As 4p": 24, "As 4s": 4, "Ca 3d": 1, "the rest": 4}, "shares_within_0.3_eV_of_the_conduction_band_bottom_percent": {"As 4p": 36, "Mn 3d": 15, "O 2p": 13, "Ca 3d": 4, "As 4s": 1, "the rest": 30}, "shares_of_the_highest_filled_state_percent": {"O 2p": 41, "As 4p": 25, "Mn 3d": 25, "As 4s": 6, "Ca 3d": 1, "the rest": 3}, "shares_of_the_lowest_empty_state_percent": {"As 4p": 35, "O 2p": 13, "Mn 3d": 8, "Ca 3d": 3, "As 4s": 1, "the rest": 40}}, "ground_state": {"method": "r²SCAN+U", "program": "our DFT code", "energy_above_hull_meV_per_atom": 163, "magnetic_order": "antiferromagnetic"}, "notes_on_the_results": {"notes": ["The remaining notes are on the crystal's structure and ground state.", "The crystal's relaxation began in space group C2/c with 16 atoms in the primitive cell, and didn't keep that symmetry."]}, "run_times": {"this_property": ["Our DFT code, r²SCAN+U single point with density of states, 2 runs (32 atoms, 48 k-points, 486-point k-mesh for the density of states, spin-polarised): 8.7 to 12 min each on 16 vCPUs (Intel Xeon).", "Of these, the runs added for the analysis of the shells (methods run: r²SCAN+U) used 2.3 vCPU-hours.", "Of these, the runs added for the analysis of the band edges (methods run: r²SCAN+U) used 3.2 vCPU-hours.", "A calculation may also rest on runs that weren't added for it."]}}